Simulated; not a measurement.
{"formula": "CuMgSbSe3", "space_group": "P2_1/m", "property": "relaxed structure and formation energy", "method": {"name": "r²SCAN", "program": "dft", "known_error": "On compounds other than oxides and halides in our tests, it missed measured formation enthalpies by 0.06 eV per atom and volumes by 1.6% on average. Its competing phases and elements may have used any of our builds. Put on one zero, their energies agreed within 0.13 meV per atom in nine of ten, but about one magnetic run in fifty ended in another state."}, "notes": ["A learned potential took the relaxation's first steps, and DFT finished it. No distortion of lower symmetry was looked for, except any that an order of spins or orbitals brings, so the crystal may be unstable against one.", "The values with spin–orbit coupling rest on a further run, with no atom moved. All the others leave it out.", "The hull is built from a list of measured and predicted phases of these elements, in the same method. Most of those were relaxed by a learned potential and then loosely by DFT, which in a few left the potential's cell as it was.", "In our tests the cohesive energies of 22 transition metals missed by 0.4 eV per atom on average, and a compound carries its elements' errors in proportion.", "A label such as Se1 counts that element's sites, in the structure's order.", "Our list of phases has no other structure of this formula, so none was compared.", "r²SCAN puts Cu's and Ag's filled d levels too high, so such a compound's gap is typically 0.6 to 1.1 eV too narrow, and can close."], "caution": "Some of these results are doubtful; see the notes after them.", "values": {"formation_energy_eV_per_atom": -0.553, "energy_above_hull_meV_per_atom": 105, "cohesive_energy_eV_per_atom": 3.18, "band_gap_eV": 0.0, "states_at_fermi_level_per_eV_per_atom": 0.19, "unenhanced_sommerfeld_coefficient_mJ_per_K2_per_mol_of_atoms": 0.44, "density_g_per_cm3": 5.31, "volume_Å3_per_atom": 23.29, "magnetic_order": "none", "formation_energy_with_spin_orbit_eV_per_atom": -0.549, "band_gap_with_spin_orbit_eV": 0.0, "states_at_fermi_level_with_spin_orbit_per_eV_per_atom": 0.19, "dimensions_of_bonding": 3, "is_polar": false, "nearest_neighbours_Å": {"Cu–Se": 2.38, "Mg–Se": 2.56, "Sb–Se": 2.68}, "neighbours": {"Cu": "4 Se (2 at 2.38, 1 at 2.55 and 1 at 3.11 Å), 2 Cu at 2.45 Å and 1 Sb at 3.18 Å [CuSe₄, with angles of 86, 93, 119 and 121°]", "Mg": "6 Se at 2.56 to 2.93 Å [MgSe₆ octahedron, uneven bonds, angles 81 to 97°]", "Sb": "5 Se (1 at 2.68, 2 at 2.81 and 2 at 3.03 Å) and 1 Cu at 3.18 Å [2 more Se at 3.60 Å]", "Se1": "3 Sb (1 at 2.68 and 2 at 3.03 Å), 2 Mg at 2.78 Å and 1 Cu at 3.11 Å", "Se2": "3 Mg (1 at 2.67 and 2 at 2.93 Å) and 2 Sb at 2.81 Å", "Se3": "3 Cu (2 at 2.38 and 1 at 2.55 Å) and 1 Mg at 2.56 Å"}, "shortest_distances_of_other_pairs_Å": {"Cu–Mg": 3.6, "Mg–Sb": 3.96}, "lowest_mixture_of_other_formulas": [{"formula": "CuSbSe2", "space_group": "Pnma", "share_of_atoms": 0.667, "formation_energy_eV_per_atom": -0.251, "structure_is_from": "the Materials Project"}, {"formula": "MgSe", "space_group": "P6_3mc", "share_of_atoms": 0.333, "formation_energy_eV_per_atom": -1.473, "structure_is_from": "the Materials Project"}], "energy_above_that_mixture_meV_per_atom": 105}, "structure": {"cell": {"a": 7.998, "b": 4.097, "c": 8.753, "beta": 103.02}, "sites": [["Cu", "2e", 0.0854, 0.25, 0.0108], ["Mg", "2e", 0.6835, 0.25, 0.6738], ["Sb", "2e", 0.19, 0.25, 0.6814], ["Se", "2e", 0.0966, 0.25, 0.3677], ["Se", "2e", 0.5836, 0.25, 0.3609], ["Se", "2e", 0.7593, 0.25, 0.9737]], "relaxed_in": "r²SCAN", "before_relaxation": {"source": "a calculated one from the Alexandria database", "space_group": "P2_1/m", "cell": {"a": 8.032, "b": 4.127, "c": 8.801, "beta": 102.9}, "sites": [["Cu", "2e", 0.0864, 0.25, 0.0088], ["Mg", "2e", 0.6782, 0.25, 0.6732], ["Sb", "2e", 0.1851, 0.25, 0.6823], ["Se", "2e", 0.0951, 0.25, 0.3664], ["Se", "2e", 0.5847, 0.25, 0.3608], ["Se", "2e", 0.758, 0.25, 0.9752]]}}, "notes_on_the_results": {"notes": ["The states at the Fermi level are averaged over about 0.1 eV. Its bands overlap so little that this average may be what gives it most of them, so they and the Sommerfeld coefficient are only rough.", "Through its 4 Se, Cu shares edges with 2 Cu and 2 Mg, and corners with 2 Cu (Cu–Se–Cu 119°), 1 Mg and 3 Sb. Through its 6 Se, Mg shares edges with 2 Cu, 4 Mg and 4 Sb, and corners with 1 Cu and 4 Sb. Through its 5 Se, Sb shares edges with 4 Mg and 4 Sb, and corners with 3 Cu and 4 Mg.", "The formation energy is relative to fcc Cu, hcp Mg, rhombohedral Sb and trigonal Se.", "The MgSe in the mixture lies 11 meV per atom below a measured form, which is in space group Fm-3m (COD 9008673).", "No lower state came from starting with parallel spins.", "It has no gap, as the valence and conduction bands overlap, by at least 0.16 eV.", "With spin–orbit coupling it has no gap, as the valence and conduction bands overlap by at least 0.09 eV. Without it there is none, as they overlap by at least 0.16 eV. The two overlaps come from different k-points, so a change in them needn't all be the coupling's."]}, "run_times": {"relaxation_and_ground_state": ["The learned potential PET-MAD, first guess at the structure, which DFT may not use (12 atoms): 14 s on 4 vCPUs (AMD EPYC).", "r²SCAN single point, 2 runs (12 atoms): 12 s (120 k-points, light settings) and 21 s (36 k-points, spin-polarised) on 4 vCPUs (AMD EPYC).", "r²SCAN single point, 3 runs (12 atoms): from 12 s (120 k-points, spin-polarised, light settings) to 14 s (336 k-points) on 16 vCPUs (AMD EPYC), summing to 38 s.", "r²SCAN relaxation (12 atoms, 144 k-points, 10 steps): 31 s on 16 vCPUs (AMD EPYC).", "r²SCAN single point with band energies, 3 runs (12 atoms, 168 k-points): from 11 s (bands at 41 k-points) to 17 s (bands at 234 k-points) on 16 vCPUs (AMD EPYC), summing to 43 s.", "r²SCAN single point with density of states (12 atoms, 72 k-points, 576-point k-mesh for the density of states): 16 s on 16 vCPUs (AMD EPYC).", "r²SCAN+SOC single point with density of states (12 atoms, 72 k-points, 576-point k-mesh for the density of states): 46 s on 16 vCPUs (AMD EPYC).", "r²SCAN+SOC single point with band energies (12 atoms, 72 k-points, bands at 14 k-points): 19 s on 16 vCPUs (AMD EPYC).", "Together these used 55 vCPU-minutes."]}}